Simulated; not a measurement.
{"formula": "Cs2BaPbBr6", "space_group": "P2_1/c", "property": "Bader charges", "method": {"name": "r²SCAN+rVV10, with Bader's analysis of the density", "program": "our DFT code", "known_error": "In our tests on over 100 crystals, our DFT code's and VASP's mean charges of an element differed by 0.01 e in the median, and by about 0.3 e at most, in perchlorates, where our DFT code's match a calculation with all the electrons."}, "notes": ["A Bader charge is not an oxidation state: in a salt it's usually smaller, and in an alloy it also counts how the atoms share the space.", "Our own script averages the atoms' charges, and gives any maximum of the density on a bond between two like atoms of a non-metal or metalloid to those atoms.", "The values leave out spin–orbit coupling.", "The remaining notes are on the crystal's structure and ground state.", "Without spin–orbit coupling, the gap in r²SCAN+rVV10 of a halide of Tl or Pb is typically about 10% too narrow.", "With spin–orbit coupling a gap in r²SCAN+rVV10 is usually too narrow, so it needn't be nearer the real one than the gap without."], "values": {"mean_charges_e": {"Cs": 0.85, "Ba": 1.55, "Pb": 1.22, "Br": -0.75}, "mean_basin_volumes_Å3": {"Cs": 40.4, "Ba": 27.9, "Pb": 24.9, "Br": 44.9}}, "structure": {"cell": {"a": 7.945, "b": 8.725, "c": 14.281, "beta": 123.27}, "sites": [["Cs", "4e", 0.2832, 0.0835, 0.7509], ["Ba", "2a", 0, 0, 0], ["Pb", "2d", 0.5, 0, 0.5], ["Br", "4e", 0.1658, 0.0183, 0.2573], ["Br", "4e", 0.2317, 0.6839, 0.0456], ["Br", "4e", 0.3746, 0.198, 0.0474]], "relaxed_in": "r²SCAN+rVV10", "starting_structure": "a calculated one from the Alexandria database"}, "ground_state": {"method": "r²SCAN+rVV10", "program": "our DFT code", "energy_above_hull_meV_per_atom": 47, "magnetic_order": "none"}, "notes_on_the_results": {"notes": ["The basins leave out 3% of the cell, where the density is under 0.001 electrons per bohr³."]}, "run_times": {"this_property": ["Our DFT code, r²SCAN+rVV10 single point with Bader charges (20 atoms, 60 k-points): 18 s on 16 vCPUs (Intel Xeon)."]}}